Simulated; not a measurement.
{"material": "amorphous SiO₂/largely crystalline HfO₂ with an oxide layer of 50% Ba and 50% In", "family": "dipole layers between amorphous silica and largely crystalline hafnia", "design": {"dopant": "In", "codopant": "Ba", "share": 50}, "added_cations_1e14_per_cm2": {"Ba": 3.63, "In": 3.63}, "method": "Learned potentials made this structure. NEP89 quenched the two films, and PET-MAD relaxed them, and then, with every mass set to 25 u, melted the middle of the stack at 5000 K, held it at 3200 K for 4.5 ps, cooled it to 1400 K in 9 ps and then to 100 K, and relaxed it. r²SCAN at 500 eV (PAW, Γ point, dipole correction) then relaxed it for up to 12 steps, towards 0.12 eV/Å. Atoms tagged 0 stayed where the potentials put them, and those tagged 2 moved as one body. The undoped stacks' and crystalline oxides' values were calculated beforehand in the DFT code, with the same PAW files. A threshold shift is the vacuum step of a blank, which is the same stack with a layer of HfO₂, less this stack's.", "check_against_measurements": "This method missed its check: for six elements, differences between mean shifts were 0.32 V off, where 0.25 was allowed and predicting no change gives 0.44. That supports a large change's direction, and not its size. The other quantities are unchecked. No measured shift was compared for Ba. No measured shift was compared for In.", "limits": "There is no silicon channel, gate metal or fixed charge, and the layer was put at the interface by hand. The potentials have no explicit long-range electrostatics. PET-MAD's energies favour large dipoles more than r²SCAN's do, so it probably exaggerates differences between layers. The slab's free faces can set its gap. The melt's height is fixed by an assumed volume for each oxide, which the added thickness mostly repeats.", "note": "This is one small glass. Its step scatters from glass to glass by 0.6 to 1.2 V, depending on the layer, so only the mean of many is a prediction. A state's shares are as the DFT code divides it among the atoms, and another division would give other shares.", "zero_of_the_shifts": "The blank only adds HfO₂ to HfO₂, which should shift nothing, yet its vacuum step lies 0.26 ± 0.05 V from that of the stack with no layer, for an unknown cause. So the zero of these shifts is unsure by about that much, and those from the blank were mostly more negative than the measured ones.", "threshold_shift_of_all_cells_V": {"mean": -0.942, "standard_error": 0.076, "cells": 127, "mean_from_the_stack_with_no_layer": -0.672}, "r2SCAN": {"vacuum_step_hafnia_less_silica_eV": -1.228, "slab_gap_eV": 3.502, "highest_filled_state_shares": {"Si": 0.0, "O": 0.91, "Hf": 0.02, "In": 0.04, "Ba": 0.01}, "lowest_empty_state_shares": {"Si": 0.05, "O": 0.57, "Hf": 0.02, "In": 0.31, "Ba": 0.04}, "threshold_shift_V": -0.855, "largest_force_left_eV_per_angstrom": 0.089, "dopants": {"Ba": {"effective_coordination_number": 5.91, "oxygen_bond_angstrom": 2.736, "share_of_its_oxygens_on_Si": 0.43, "share_of_its_oxygens_on_Hf": 0.65}, "In": {"effective_coordination_number": 4.09, "oxygen_bond_angstrom": 2.076, "share_of_its_oxygens_on_Si": 0.53, "share_of_its_oxygens_on_Hf": 0.4}}, "Si_O_Si_bridges": 41, "oxygens_on_one_Si": 14, "O_O_bonds": 0}, "structure_from_the_learned_potentials": {"cell_angstrom": [10.5, 10.5, 29.0], "elements": "Si Si Si O O Si O Si O O O O O Si O Si O Si O O O Si O O Si O O O O O Si Si Si O Si Si O Si O O O O Si O Si O O O O O Si Si O O O Si Si O O O Si O O Si O O O O O O O O Hf O O O Hf O O O O O O O O O O O Hf Hf O O O O Hf O Hf Hf Hf Hf Hf O O O O Hf O Hf O Hf Hf O O O O Hf O O Hf O Hf Hf Hf O O Hf Hf O Hf Hf O O O O Hf O O O O O O O O O In O O O In O In O Ba Ba O O O Ba O In O Ba", "tags": "100000100111101010100010000011111100110000011010001111111110111101101000122212212212222111111221112121211212122211211122211221112212212111221221111111111111111111", "positions_angstrom": [[4.513, 6.529, 11.715], [4.351, 6.326, 8.659], [2.448, 8.462, 7.81], [2.838, 4.144, 5.97], [7.627, 9.33, 5.112], [5.653, 1.527, 7.559], [5.05, 0.867, 8.91], [7.677, 0.293, 5.807], [6.146, 0.677, 6.24], [1.33, 4.391, 13.131], [8.798, 5.412, 12.04], [3.966, 6.565, 10.193], [4.963, 7.901, 12.503], [7.079, 5.138, 5.912], [8.401, 9.619, 11.379], [1.261, 4.443, 6.22], [1.82, 4.611, 10.496], [0.442, 7.311, 6.161], [4.392, 9.618, 10.744], [1.574, 8.473, 6.427], [0.241, 3.421, 5.419], [9.214, 2.897, 5.735], [9.726, 4.419, 9.779], [8.537, 1.519, 5.076], [8.112, 7.9, 5.742], [5.745, 7.101, 8.501], [7.882, 7.853, 7.363], [10.353, 6.924, 7.612], [0.779, 2.389, 9.761], [0.328, 10.462, 10.771], [0.009, 7.755, 9.03], [9.356, 10.152, 10.211], [9.217, 5.745, 10.548], [10.403, 6.84, 10.354], [7.291, 6.694, 8.352], [4.309, 4.074, 6.649], [6.213, 10.279, 12.558], [7.771, 9.822, 12.864], [3.362, 9.729, 8.158], [4.557, 2.524, 6.961], [8.149, 4.062, 5.351], [8.451, 0.153, 7.224], [8.473, 1.536, 8.093], [9.463, 8.979, 9.122], [3.824, 0.018, 9.521], [7.405, 5.312, 7.504], [1.48, 8.39, 9.088], [3.285, 7.091, 7.724], [7.002, 2.208, 8.163], [9.685, 7.836, 5.308], [4.793, 9.511, 12.312], [0.712, 4.71, 14.597], [7.964, 6.469, 9.776], [3.191, 5.978, 12.468], [10.416, 2.887, 18.249], [0.864, 10.104, 16.758], [1.252, 1.285, 10.863], [8.815, 1.056, 9.595], [1.138, 1.673, 12.45], [4.376, 4.826, 8.083], [2.507, 4.559, 11.998], [5.868, 5.678, 11.793], [3.642, 3.432, 12.161], [0.752, 3.974, 9.418], [0.984, 4.418, 7.84], [2.727, 0.912, 10.292], [3.772, 10.052, 13.455], [9.368, 2.627, 7.333], [0.117, 6.171, 14.963], [7.318, 6.586, 5.178], [1.026, 5.926, 5.582], [5.529, 4.662, 5.723], [1.041, 9.938, 19.749], [3.816, 6.428, 22.102], [6.304, 1.182, 23.861], [3.816, 9.927, 22.103], [6.312, 2.778, 19.822], [6.346, 6.428, 21.904], [1.099, 6.424, 21.925], [5.442, 4.62, 20.156], [6.303, 4.679, 23.858], [3.504, 1.174, 23.921], [5.012, 1.17, 20.218], [8.743, 8.176, 23.924], [1.058, 4.674, 23.881], [6.304, 8.184, 23.854], [9.073, 2.921, 22.109], [1.97, 4.755, 15.701], [6.475, 9.887, 19.675], [3.95, 7.941, 18.494], [5.458, 6.664, 18.101], [7.609, 1.086, 20.09], [0.432, 4.699, 20.133], [6.345, 9.935, 21.9], [2.355, 6.425, 23.504], [2.578, 6.28, 18.289], [1.127, 6.659, 19.774], [9.316, 4.705, 18.441], [10.191, 1.173, 22.404], [8.867, 1.376, 18.481], [7.596, 9.926, 23.489], [2.394, 8.336, 19.776], [1.1, 9.926, 21.923], [5.5, 2.257, 17.968], [7.529, 8.252, 19.362], [2.355, 2.923, 23.504], [5.105, 8.11, 20.291], [10.188, 4.672, 22.407], [4.847, 9.765, 18.331], [7.596, 6.426, 23.491], [2.355, 9.925, 23.505], [9.073, 9.924, 22.107], [7.414, 0.003, 17.879], [8.29, 1.892, 16.461], [6.348, 2.924, 21.901], [1.253, 2.753, 19.733], [6.104, 2.488, 14.958], [6.201, 9.717, 15.561], [7.596, 2.922, 23.49], [3.503, 8.175, 23.92], [4.934, 4.677, 22.385], [6.328, 1.055, 16.353], [6.545, 6.526, 19.818], [1.1, 2.919, 21.922], [3.819, 2.926, 22.105], [1.424, 6.733, 16.479], [3.747, 1.109, 18.439], [0.073, 6.424, 17.991], [4.934, 8.179, 22.383], [4.936, 1.177, 22.384], [2.353, 0.96, 19.987], [1.059, 8.176, 23.881], [8.742, 4.672, 23.922], [2.815, 2.948, 18.492], [10.189, 8.175, 22.406], [10.424, 8.213, 20.266], [10.335, 1.166, 20.214], [2.161, 10.185, 17.773], [1.06, 1.177, 23.881], [8.746, 1.172, 23.923], [10.087, 3.48, 14.75], [9.073, 6.425, 22.112], [3.502, 4.677, 23.919], [4.101, 0.884, 16.322], [7.936, 3.749, 15.502], [8.258, 5.599, 19.78], [10.233, 10.312, 17.956], [6.881, 5.012, 14.298], [7.382, 6.512, 13.045], [3.312, 7.83, 16.395], [4.184, 9.433, 15.45], [7.937, 3.209, 18.785], [4.366, 4.556, 17.094], [8.208, 8.098, 16.677], [8.33, 5.252, 16.851], [0.918, 0.668, 15.537], [8.483, 0.589, 13.586], [3.102, 2.069, 14.249], [0.62, 8.593, 16.231], [10.23, 1.479, 14.038], [7.879, 8.401, 13.641], [6.26, 3.212, 12.367]]}, "structure_after_r2SCAN": {"cell_angstrom": [10.5, 10.5, 29.0], "elements": "Si Si Si O O Si O Si O O O O O Si O Si O Si O O O Si O O Si O O O O O Si Si Si O Si Si O Si O O O O Si O Si O O O O O Si Si O O O Si Si O O O Si O O Si O O O O O O O O Hf O O O Hf O O O O O O O O O O O Hf Hf O O O O Hf O Hf Hf Hf Hf Hf O O O O Hf O Hf O Hf Hf O O O O Hf O O Hf O Hf Hf Hf O O Hf Hf O Hf Hf O O O O Hf O O O O O O O O O In O O O In O In O Ba Ba O O O Ba O In O Ba", "tags": "100000100111101010100010000011111100110000011010001111111110111101101000122212212212222111111221112121211212122211211122211221112212212111221221111111111111111111", "positions_angstrom": [[4.481, 6.421, 11.668], [4.351, 6.326, 8.659], [2.448, 8.462, 7.81], [2.838, 4.144, 5.97], [7.627, 9.33, 5.112], [5.653, 1.527, 7.559], [5.054, 0.869, 8.912], [7.677, 0.293, 5.807], [6.146, 0.677, 6.24], [1.228, 4.279, 12.925], [8.824, 5.341, 11.998], [3.9, 6.546, 10.171], [4.92, 7.789, 12.458], [7.079, 5.138, 5.912], [8.392, 9.533, 11.289], [1.261, 4.443, 6.22], [1.839, 4.592, 10.389], [0.442, 7.311, 6.161], [4.4, 9.492, 10.628], [1.574, 8.473, 6.427], [0.241, 3.421, 5.419], [9.214, 2.897, 5.735], [9.725, 4.376, 9.742], [8.537, 1.519, 5.076], [8.112, 7.9, 5.742], [5.745, 7.101, 8.501], [7.882, 7.853, 7.363], [10.353, 6.924, 7.612], [0.794, 2.335, 9.694], [0.341, 10.396, 10.685], [0.025, 7.736, 9.028], [9.355, 10.11, 10.158], [9.234, 5.706, 10.518], [10.413, 6.808, 10.338], [7.291, 6.694, 8.352], [4.309, 4.074, 6.649], [6.174, 10.145, 12.423], [7.715, 9.68, 12.758], [3.362, 9.729, 8.158], [4.557, 2.524, 6.961], [8.149, 4.062, 5.351], [8.451, 0.153, 7.224], [8.473, 1.536, 8.093], [9.474, 8.955, 9.057], [3.834, -0.007, 9.504], [7.405, 5.312, 7.504], [1.493, 8.372, 9.093], [3.285, 7.091, 7.724], [7.002, 2.208, 8.163], [9.685, 7.836, 5.308], [4.754, 9.39, 12.2], [0.56, 4.574, 14.366], [7.98, 6.452, 9.765], [3.19, 5.838, 12.447], [10.284, 2.701, 17.94], [0.753, 9.913, 16.5], [1.247, 1.227, 10.804], [8.81, 1.038, 9.589], [1.068, 1.602, 12.374], [4.376, 4.826, 8.083], [2.475, 4.465, 11.894], [5.833, 5.569, 11.634], [3.581, 3.312, 12.026], [0.745, 3.926, 9.38], [0.984, 4.418, 7.84], [2.753, 0.873, 10.304], [3.677, 9.962, 13.256], [9.368, 2.627, 7.333], [-0.019, 6.041, 14.704], [7.318, 6.586, 5.178], [1.026, 5.926, 5.582], [5.529, 4.662, 5.723], [0.898, 9.739, 19.469], [3.654, 6.233, 21.798], [6.141, 0.986, 23.557], [3.654, 9.732, 21.8], [6.175, 2.592, 19.52], [6.183, 6.233, 21.6], [0.936, 6.229, 21.622], [5.281, 4.428, 19.844], [6.14, 4.484, 23.555], [3.341, 0.979, 23.618], [4.866, 0.982, 19.924], [8.581, 7.98, 23.621], [0.895, 4.479, 23.578], [6.141, 7.989, 23.55], [8.91, 2.726, 21.806], [1.804, 4.587, 15.482], [6.333, 9.697, 19.389], [3.798, 7.756, 18.223], [5.311, 6.484, 17.806], [7.461, 0.902, 19.804], [0.273, 4.502, 19.834], [6.183, 9.74, 21.596], [2.192, 6.23, 23.201], [2.442, 6.094, 18.034], [0.979, 6.475, 19.489], [9.182, 4.519, 18.165], [10.028, 0.977, 22.101], [8.734, 1.191, 18.203], [7.434, 9.731, 23.185], [2.246, 8.147, 19.515], [0.937, 9.731, 21.62], [5.361, 2.072, 17.681], [7.378, 8.061, 19.091], [2.192, 2.728, 23.201], [4.95, 7.907, 19.996], [10.025, 4.477, 22.103], [4.717, 9.571, 18.05], [7.433, 6.23, 23.188], [2.192, 9.73, 23.202], [8.91, 9.728, 21.804], [7.286, -0.186, 17.596], [8.167, 1.696, 16.178], [6.185, 2.729, 21.598], [1.103, 2.559, 19.431], [5.941, 2.311, 14.717], [6.062, 9.515, 15.299], [7.433, 2.727, 23.187], [3.341, 7.98, 23.617], [4.772, 4.482, 22.082], [6.192, 0.85, 16.084], [6.397, 6.33, 19.522], [0.938, 2.724, 21.619], [3.656, 2.731, 21.802], [1.288, 6.569, 16.217], [3.606, 0.916, 18.179], [-0.069, 6.245, 17.716], [4.771, 7.984, 22.079], [4.773, 0.982, 22.081], [2.202, 0.769, 19.705], [0.897, 7.981, 23.578], [8.579, 4.477, 23.619], [2.674, 2.747, 18.2], [10.026, 7.98, 22.103], [10.271, 8.025, 19.961], [10.183, 0.977, 19.913], [2.048, 9.951, 17.515], [0.897, 0.982, 23.578], [8.583, 0.976, 23.62], [9.94, 3.358, 14.52], [8.911, 6.229, 21.809], [3.34, 4.481, 23.616], [3.98, 0.668, 16.081], [7.788, 3.56, 15.284], [8.105, 5.403, 19.492], [10.106, 10.13, 17.67], [6.75, 4.814, 14.077], [7.326, 6.362, 12.929], [3.166, 7.635, 16.128], [4.045, 9.235, 15.205], [7.807, 3.02, 18.494], [4.229, 4.388, 16.842], [8.11, 7.934, 16.436], [8.191, 5.09, 16.592], [0.856, 0.511, 15.324], [8.389, 0.44, 13.511], [3.005, 1.974, 14.133], [0.482, 8.422, 15.948], [10.124, 1.355, 13.905], [7.838, 8.251, 13.507], [6.153, 3.042, 12.152]]}, "run_times": ["melt and quench of 2 cells with the learned potential PET-MAD, 64 runs (162 atoms): 2,210 to 11,181 s each on 4 vCPUs (AMD EPYC, Intel Xeon).", "r²SCAN relaxation, 127 runs (162 atoms): 112 to 1,257 s each on 16 vCPUs (AMD EPYC, Intel Xeon).", "HSE06 single point, 4 runs (162 atoms): 539 to 985 s each on 16 vCPUs (AMD EPYC, Intel Xeon)."]}